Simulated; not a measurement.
{"formula": "Sc2MoRu3", "space_group": "Cmmm", "property": "electric field gradients and quadrupole couplings", "method": {"name": "r²SCAN", "program": "dft", "known_error": "In our tests on 74 crystals, 83 quadrupole couplings of various elements lay typically 10% from the measured ones, and within 25% four times in five, though small ones can be far off."}, "notes": ["The gradients are for atoms at rest. Vzz is the tensor's principal value of largest size. A coupling is the size of eQVzz/h, for the isotope's tabulated quadrupole moment Q (Stone, IAEA, INDC(NDS)-0833, 2021). A site's number counts its element's sites in the structure's order."], "caution": "Some of these results are doubtful; see the notes after them.", "values": {"sites": {"Sc": {"Vzz_1e21_V_per_m2": -0.48, "asymmetry": 0.05, "Vzz_axis": "along a", "isotope": "45Sc", "quadrupole_coupling_size_MHz": 2.53, "highest_NQR_line_MHz": 0.542}, "Mo": {"Vzz_1e21_V_per_m2": 1.49, "asymmetry": 0.21, "isotope": "95Mo", "quadrupole_coupling_size_MHz": 0.794, "highest_NQR_line_MHz": 0.236}, "Ru1": {"Vzz_1e21_V_per_m2": -3.35, "asymmetry": 0.01, "isotope": "101Ru", "quadrupole_coupling_size_MHz": 37.2, "highest_NQR_line_MHz": 11.2}, "Ru2": {"Vzz_1e21_V_per_m2": -1.45, "asymmetry": 0.03, "isotope": "101Ru", "quadrupole_coupling_size_MHz": 16.2, "highest_NQR_line_MHz": 4.85}}}, "structure": {"cell": {"a": 4.497, "b": 13.391, "c": 3.136}, "sites": [["Sc", "4i", 0, 0.333, 0], ["Mo", "2a", 0, 0, 0], ["Ru", "2c", 0.5, 0, 0.5], ["Ru", "4j", 0, 0.1574, 0.5]], "relaxed_in": "r²SCAN", "starting_structure": "a calculated one from the Alexandria database"}, "ground_state": {"method": "r²SCAN", "program": "dft", "energy_above_hull_meV_per_atom": 22, "magnetic_order": "none"}, "notes_on_the_results": {"notes": ["At Mo, Ru1 and Ru2, a coarser mesh of k-points may change the gradient by up to a quarter, or by 0.04 × 10²¹ V/m² where it is small."]}, "run_times": {"this_property": ["r²SCAN single point with electric field gradients (6 atoms, 3,888 k-points): 18 s on 16 vCPUs (AMD EPYC).", "r²SCAN single point with electric field gradients (6 atoms, 1,920 k-points): 28 s on 4 vCPUs (AMD EPYC).", "Together these used 6.7 vCPU-minutes."]}}